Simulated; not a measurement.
{"formula": "NiPd4Zn", "space_group": "P4/mmm", "property": "plasma frequency and Fermi velocity", "method": {"name": "r²SCAN", "program": "The DFT code and BoltzTraP2 26.3.1", "known_error": "In our tests on 28 metals, its plasma frequencies missed the measured ones by 13% in the median and were mostly too high, most of all in the magnets Fe and FeSn, at 1.7 and 2.6 times the measured."}, "notes": ["BoltzTraP2 interpolated the bands from 312 irreducible k-points. The sums over the Fermi surface are at 300 K, without spin–orbit coupling. The plasma frequency is Drude's, unscreened. All electrons are taken to have one mean free path λ, which isn't calculated. Correlations that make electrons heavier are left out.", "These are the figures of the magnetic order that is given, and can change much with that order.", "The remaining notes are on the crystal's structure and ground state.", "r²SCAN can give a metal moments that are too large, or that the real one lacks, and can choose the wrong order."], "caution": "The crystal's structure or ground state is in some doubt; see the notes after the results.", "values": {"plasma_frequency_eV": 5.44, "rms_fermi_velocity_1e5_m_per_s": 5.36, "resistivity_times_mean_free_path_1e-16_ohm_m2": 10.3, "lowest_plasma_frequency_eV": 4.6, "highest_plasma_frequency_eV": 5.81, "resistivity_times_mean_free_path_along_best_axis_1e-16_ohm_m2": 8.87, "resistivity_times_mean_free_path_along_worst_axis_1e-16_ohm_m2": 15.5}, "structure": {"cell": {"a": 2.825, "c": 10.477}, "sites": [["Ni", "1a", 0, 0, 0], ["Pd", "2g", 0, 0, 0.342], ["Pd", "2h", 0.5, 0.5, 0.1536], ["Zn", "1d", 0.5, 0.5, 0.5]], "relaxed_in": "r²SCAN", "starting_structure": "a calculated one from the Alexandria database"}, "ground_state": {"method": "r²SCAN", "program": "dft", "energy_above_hull_meV_per_atom": 16, "magnetic_order": "antiferromagnetic", "kind_of_order_is_decided_in_this_method": false}, "notes_on_the_results": {"notes": ["The plasma frequency is 5.81 eV in the ab plane and 4.60 along c, with a root mean square of 5.44. On their own k-mesh, these sums have 0.55 states per eV and atom at the Fermi level.", "The resistivity times λ is 8.87 × 10⁻¹⁶ Ω m² in the ab plane and 15.5 along c, with a harmonic mean of 10.3.", "The remaining notes are on the crystal's structure and ground state.", "The magnetic order is undecided, since the lowest states are too close to rank with confidence."]}, "run_times": {"this_property": ["r²SCAN single point with band energies, 5 runs (12 atoms, 648 k-points, spin-polarised): from 15 s (bands at 70 k-points) to 49 s (bands at 320 k-points) on 16 vCPUs (AMD EPYC), summing to 2.7 min.", "BoltzTraP2, band interpolation and Boltzmann transport, 3 runs (12 atoms, 38 bands): from 18 s (155 irreducible k-points) to 37 s (312 irreducible k-points) on 4 vCPUs (AMD EPYC), summing to 74 s.", "Together these used 48 vCPU-minutes."]}}